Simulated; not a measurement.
{"formula": "IrTe2S6", "space_group": "C2/m", "property": "electric field gradients and quadrupole couplings", "method": {"name": "r²SCAN+rVV10", "program": "dft", "known_error": "These runs use's own PAW data, which differ from the ground state's."}, "notes": ["The gradients are for atoms at rest. Vzz is the tensor's principal value of largest size. A coupling is the size of eQVzz/h, for the isotope's tabulated quadrupole moment Q (Stone, IAEA, INDC(NDS)-0833, 2021). A site's number counts its element's sites in the structure's order.", "Spin–orbit coupling is left out, which can move the gradients at and beside Ir and Te. In our tests it moved some heavy elements' by next to nothing, and Bi's in Bi₂Se₃ by over half."], "caution": "Some of these results are doubtful; see the notes after them.", "values": {"sites": {"Ir": {"Vzz_1e21_V_per_m2": 5.46, "asymmetry": 0.91, "Vzz_axis": "at 79° to its shortest bond (to S)", "isotope": "191Ir", "quadrupole_coupling_size_MHz": 108, "highest_NQR_line_MHz": 60.8}, "Te": {"Vzz_1e21_V_per_m2": -19.5, "asymmetry": 0.35}, "S1": {"Vzz_1e21_V_per_m2": 5.73, "asymmetry": 0.91, "isotope": "33S", "quadrupole_coupling_size_MHz": 9.62, "highest_NQR_line_MHz": 5.43}, "S2": {"Vzz_1e21_V_per_m2": -9.56, "asymmetry": 0.03, "isotope": "33S", "quadrupole_coupling_size_MHz": 16.0, "highest_NQR_line_MHz": 8.02}, "S3": {"Vzz_1e21_V_per_m2": 12.5, "asymmetry": 0.76, "isotope": "33S", "quadrupole_coupling_size_MHz": 20.9, "highest_NQR_line_MHz": 11.4}}}, "structure": {"cell": {"a": 11.667, "b": 3.6, "c": 10.677, "beta": 113.86}, "sites": [["Ir", "2a", 0, 0, 0], ["Te", "4i", 0.3409, 0, 0.6772], ["S", "4i", 0.019, 0, 0.7896], ["S", "4i", 0.3297, 0, 0.3797], ["S", "4i", 0.3546, 0, 0.919]], "relaxed_in": "r²SCAN+rVV10", "starting_structure": "a calculated one from the Alexandria database"}, "ground_state": {"method": "r²SCAN+rVV10", "program": "dft", "energy_above_hull_meV_per_atom": 82, "magnetic_order": "none"}, "notes_on_the_results": {"notes": ["By Löwdin's projections in the DFT code, Ir's d orbitals hold 7.78 electrons, and dxy + dx²−y² − (dxz + dyz)/2 − dz² is −0.06, with z along the axis of Vzz. These counts move charge from anions to cations, so they compare only between sites with like neighbours, and to about 0.03 electron. A positive imbalance makes Vzz more positive, but uneven p orbitals, which aren't counted, often outweigh it.", "The gradient at Ir is less sure than the known error says.", "At Te, S1, S2 and S3, a coarser mesh of k-points may change the gradient by up to a quarter, or by 0.04 × 10²¹ V/m² where it is small.", "Where the asymmetry is near 1, Vzz's sign and axis say little."]}, "run_times": {"this_property": ["r²SCAN+rVV10 single point with electric field gradients (9 atoms, 2,100 k-points): 57 s on 16 vCPUs (Intel Xeon).", "r²SCAN+rVV10 single point with electric field gradients on a coarser k-mesh as a check (9 atoms, 972 k-points): 1.8 min on 4 vCPUs (Intel Xeon).", "r²SCAN+rVV10 single point (9 atoms, 480 k-points): 15 s on 16 vCPUs (AMD EPYC).", "Together these used 27 vCPU-minutes."]}}